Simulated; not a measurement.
{"formula": "Mn2Ru", "space_group": "Cmcm", "property": "Bader charges", "method": {"name": "r²SCAN, with Bader's analysis of the density", "program": "our DFT code", "known_error": "In our tests on over 100 crystals, our DFT code's and VASP's mean charges of an element differed by 0.01 e in the median, and by about 0.3 e at most, in perchlorates, where our DFT code's match a calculation with all the electrons."}, "notes": ["Sites are numbered by element in the order of the structure's list, and are given only where an element's atoms differ by 0.05 e or more.", "A Bader charge is not an oxidation state: in a salt it's usually smaller, and in an alloy it also counts how the atoms share the space.", "Our own script averages the atoms' charges, and gives any maximum of the density on a bond between two like atoms of a non-metal or metalloid to those atoms.", "Electrons between the atoms, as in an electride, count as an atom's unless the density has a maximum there.", "The remaining notes are on the crystal's structure and ground state.", "r²SCAN can give a metal moments that are too large, or that the real one lacks, and can choose the wrong order.", "r²SCAN's large moments on Mn made several metals' volumes over 5% too large in our tests."], "caution": "The crystal's structure or ground state is in some doubt; see the notes after the results.", "values": {"mean_charges_e": {"Mn": 0.47, "Ru": -0.93}, "charges_of_unlike_sites_e": {"Mn1": 0.54, "Mn2": 0.4}, "mean_basin_volumes_Å3": {"Mn": 11.6, "Ru": 18.1}}, "structure": {"cell": {"a": 3.272, "b": 12.032, "c": 4.19}, "sites": [["Mn", "4c", 0, 0.0791, 0.25], ["Mn", "4c", 0, 0.7466, 0.25], ["Ru", "4c", 0, 0.409, 0.25]], "relaxed_in": "r²SCAN", "starting_structure": "a calculated one from the Alexandria database"}, "ground_state": {"method": "r²SCAN", "program": "our DFT code", "energy_above_hull_meV_per_atom": 15, "magnetic_order": "ferrimagnetic"}, "notes_on_the_results": {"notes": ["The remaining notes are on the crystal's structure and ground state.", "The crystal's relaxation moved far from the starting structure.", "Its opposed Mn moments are equal, as in an antiferromagnet, and it counts as ferrimagnetic only because no symmetry relates their sites."]}, "run_times": {"this_property": ["Our DFT code, r²SCAN single point with Bader charges (6 atoms, 1,050 k-points, spin-polarised): 1.9 min on 4 vCPUs (Intel Xeon)."]}}